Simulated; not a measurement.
{"title": "On β-ZrF₄(-111), BBr₃ hands one Br to one Zr atom, and leaves with one of the surface's halogen atoms", "sort": "barrier of a ligand exchange", "process": "A model of a step in thermal atomic layer etching. Materials and reagents are varied systematically, so this pair needn't be a known or workable etch.", "equation": "F* + BBr₃ → Br* + BFBr₂", "notation": "A star marks what is bound to the surface. Each gas is the one written molecule, though some would condense or form dimers, as those of Al and Ga do strongly.", "surface": "β-ZrF₄(-111). The reacting atom is one of the top Zr atoms, chosen for its low coordination. It starts with 6 F as neighbours, of which 1 F is terminal. Only paths that hand the ligand to that atom were searched.", "series": [{"series": "On fluorides and fluorinated surfaces, BBr₃ hands one Br to a metal atom, and leaves with one of the surface's halogen atoms", "what_changes": "the surface", "here": "β-ZrF₄(-111)"}, {"series": "On surfaces of ZrF₄, BBr₃ hands one Br to a metal atom, and leaves with one of the surface's halogen atoms", "what_changes": "the face or the site", "here": "β-ZrF₄(-111)"}, {"series": "On β-ZrF₄(-111), a reagent hands one Br to one Zr atom, and leaves with one of the surface's halogen atoms", "what_changes": "the reagent", "here": "BBr₃"}, {"series": "On β-ZrF₄(-111), BL₃ hands one L to one Zr atom, and leaves with one of the surface's halogen atoms", "what_changes": "the ligand L", "here": "Br"}], "method": {"slab": "The slab was cut from the crystal, at r²SCAN+rVV10's lattice, as a stoichiometric and nonpolar one whose ending the learned potential PET-MAD chose. Both its sides were relaxed in r²SCAN+rVV10 before its lowest atoms were held. For this record DFT relaxed all but the 40 held atoms of the slab's 135 (Zr₂₇F₁₀₈), in a periodic cell of 12.59 by 15.35 Å at 112° (1.80 nm²) that is 27.5 Å high.", "dft": "Plane-wave PAW DFT, with a cutoff of 570 eV (around which the plane waves fade out), the Γ point alone, Gaussian smearing of 0.02 eV and a dipole correction. Each gas is one molecule in a box, at the same cutoff. Structures were converged on r²SCAN+rVV10's own forces, to 0.03 eV/Å unless a doubt says otherwise, by our optimiser, in which a learned potential only chooses the next point. Each energy is then a single point with a search for lower electronic states, magnetic ones included. The values in HSE06-D3(BJ), rev-vdW-DF2, RPBE and ωB97M-V are such single points on r²SCAN+rVV10's structures, and not those methods' own minima or saddles. RPBE has no dispersion term, so can put a state that dispersion binds, as it does a large adsorbed molecule, far too high.", "search": "Paths were searched with the potential PET-MAD (PET-MAD-S 1.6, learned from r²SCAN without spin), with D3(BJ) added. From 45 choices of reacting atoms it relaxed 222 poses with the bonds half made, tried to climb from 32 of them to saddles, and drove the bonds from 20 other starts, and found 45 paths, repeats included. The choices were of these sorts: B goes to a terminal F of the same Zr atom; B goes to a terminal F that isn't bonded to that Zr atom; B goes to a bridging F of the same Zr atom. 7 of the lowest paths were then tried in DFT. The record gives one that runs downhill from the gas if there is one, and otherwise the lowest, preferring those without side reactions. Each saddle has a negative curvature in DFT, and was followed down on both sides. A lower path, or another reaction altogether, may exist. Any barrier between the gas and the path's start wasn't searched for in DFT. Where a path's products lie above its saddle, it was ranked mostly by their energy in the potential. The potential also searched for deeper bound states, from about 30 starts in which the ligand had already passed. In r²SCAN+rVV10, none had a rise to the products over 0.1 eV above the path's largest.", "zero_point_terms": "They are harmonic, from the vibrations of 11 atoms at and around the reacting bonds, with all the others held.", "warnings": "The optimiser's points go through the program's interface for dynamics, which can warn of a trajectory's energy whenever the search jumps to an unrelated structure. A real change of electronic state at a given structure shows against its single point, and is then listed as a doubt."}, "known_errors": ["This sort missed our check against the temperatures at which chlorosilanes begin to exchange Cl for F on fluoride powders, which tests only an order. Over 14 cases, the path's highest point over the free reagent in r²SCAN+rVV10 put 16 of 22 like pairs (73%) in the measured order, where the mark was 75% and chance gives 50%. No other reagent or sort of surface was tested. Si(CH₃)₄, which doesn't react, lay above SiCl₄ on 5 of the 5 fluorides that have both values, where the mark was 5 of 6. No single step's measured barrier was found.", "A search with twice the effort and another seed led DFT to a highest saddle or a product over 0.1 eV lower in 8 of 28 repeated cases (by up to 1.19 eV), and to another sort of outcome in 3. On bare oxides alone, it found a lower one in 4 of 7. A finer k-mesh changed 14 cases' energies by 0.003 eV on average (0.4% of their mean size), and by at most 0.01.", "Molecules and crystals passed our check of the changes between like cases, against measured or tabulated enthalpies, which include the vibrations that these energies lack. r²SCAN+rVV10's mean errors, with their shares of the enthalpies' mean size, were 0.17 eV (5%) for 19 sublimations of halides, 0.10 eV (9%) for 13 gaseous dimers and adducts, 0.31 eV (33%) for 9 gas reactions that each exchange two to four F for Cl (half of it from InF₃ alone) and 0.33 eV (35%) for 4 reactions that form gaseous acetylacetonates. In the first two groups its values mostly lie above the enthalpies. On r²SCAN+rVV10's structures the four shares were 4, 8, 50 and 52% in HSE06-D3(BJ); 11, 10, 39 and 46% in rev-vdW-DF2; 43, 42, 41 and 53% in RPBE; 4, 5, 35 and 24% in ωB97M-V.", "Energies are electronic ones, extrapolated to no smearing, with no zero-point, thermal or entropy terms and no spin–orbit coupling. They hold for this slab and coverage, and the slab's size wasn't varied for this case."], "reacting_bonds": {"site_and_mechanism": "B goes to a terminal F of the same Zr atom", "bonds_to_form": ["Br137–Zr17", "B136–F112"], "bonds_to_break": ["B136–Br137"], "bonds_free_to_break_or_stay": ["F112–Zr17"]}, "outcome": "Two saddles were found on the path. The step's largest rise is from the path's end to the products apart.", "values": [{"quantity": "barrier", "definition": "The energy of saddle 1 less that of the adsorbed complex. It's the path's largest rise from a minimum to a later saddle. The path itself starts 0.13 eV above the latter, and no barrier between those two was calculated.", "eV": {"r²SCAN+rVV10": 0.45, "HSE06-D3(BJ)": 0.54, "rev-vdW-DF2": 0.47, "RPBE": 0.36, "ωB97M-V": 0.46}, "agreement": "The slab's 4 methods with dispersion span 0.09 eV, or 20% of r²SCAN+rVV10's value.", "zero_point_term_to_add_eV": {"r²SCAN+rVV10": -0.01}}, {"quantity": "saddle's energy from the gas", "definition": "The energy of saddle 1 less that of the reactants apart. It's negative where the saddle lies below the gas's level.", "eV": {"r²SCAN+rVV10": -0.11, "HSE06-D3(BJ)": -0.09, "rev-vdW-DF2": 0.07, "RPBE": 0.79, "ωB97M-V": -0.11}, "agreement": "The slab's 4 methods with dispersion disagree on the sign, and span 0.18 eV, or 164% of r²SCAN+rVV10's value. RPBE, without dispersion, has the opposite sign to r²SCAN+rVV10.", "zero_point_term_to_add_eV": {"r²SCAN+rVV10": 0.0}}, {"quantity": "reverse barrier", "definition": "The energy of saddle 1 less that of the path's end. It's the largest such rise on the way back from the path's end.", "eV": {"r²SCAN+rVV10": 0.82, "HSE06-D3(BJ)": 0.88, "rev-vdW-DF2": 0.78, "RPBE": 0.72, "ωB97M-V": 0.79}, "agreement": "The slab's 4 methods with dispersion span 0.10 eV, or 12% of r²SCAN+rVV10's value.", "zero_point_term_to_add_eV": {"r²SCAN+rVV10": -0.03}}, {"quantity": "largest rise", "definition": "Each method's own largest rise from one state to a later one, between the reactants and the products, among the states that it calculated. In r²SCAN+rVV10 it's from the path's end to the products apart.", "eV": {"r²SCAN+rVV10": 0.5, "HSE06-D3(BJ)": 0.54, "rev-vdW-DF2": 0.47, "RPBE": 0.79, "ωB97M-V": 0.5}, "agreement": "The slab's 4 methods with dispersion span 0.07 eV, or 14% of r²SCAN+rVV10's value.", "zero_point_term_to_add_eV": {"r²SCAN+rVV10": -0.01}}, {"quantity": "adsorption energy", "definition": "The energy of the adsorbed complex less that of the reactants apart. It's negative where the gas binds, before it reacts. Only places near the reacting sites were searched.", "eV": {"r²SCAN+rVV10": -0.56, "HSE06-D3(BJ)": -0.63, "rev-vdW-DF2": -0.4, "RPBE": 0.43, "ωB97M-V": -0.58}, "agreement": "The slab's 4 methods with dispersion agree on the sign, and span 0.23 eV, or 41% of r²SCAN+rVV10's value. RPBE, without dispersion, has the opposite sign to r²SCAN+rVV10.", "zero_point_term_to_add_eV": {"r²SCAN+rVV10": 0.01}}, {"quantity": "reaction energy", "definition": "The energy of the products apart less that of the reactants apart. It's negative where the step releases energy. The surface after was relaxed from this path's end, and may not be in its lowest form.", "eV": {"r²SCAN+rVV10": -0.43, "HSE06-D3(BJ)": -0.44, "rev-vdW-DF2": -0.34, "RPBE": -0.25, "ωB97M-V": -0.4}, "agreement": "The slab's 4 methods with dispersion agree on the sign, and span 0.10 eV, or 23% of r²SCAN+rVV10's value. RPBE, without dispersion, has the same sign as r²SCAN+rVV10.", "zero_point_term_to_add_eV": {"r²SCAN+rVV10": 0.02}}, {"quantity": "reaction energy before anything leaves", "definition": "The energy of the path's end less that of the reactants apart.", "eV": {"r²SCAN+rVV10": -0.93, "HSE06-D3(BJ)": -0.97, "rev-vdW-DF2": -0.71, "RPBE": 0.07, "ωB97M-V": -0.91}, "agreement": "The slab's 4 methods with dispersion agree on the sign, and span 0.26 eV, or 28% of r²SCAN+rVV10's value. RPBE, without dispersion, has the opposite sign to r²SCAN+rVV10.", "zero_point_term_to_add_eV": {"r²SCAN+rVV10": 0.04}}, {"quantity": "desorption energy of what leaves", "definition": "The energy of the products apart less that of the path's end. It includes the surface's relaxation afterwards, and no barrier to it was searched for.", "eV": {"r²SCAN+rVV10": 0.5, "HSE06-D3(BJ)": 0.53, "rev-vdW-DF2": 0.37, "RPBE": -0.32, "ωB97M-V": 0.5}, "agreement": "The slab's 4 methods with dispersion agree on the sign, and span 0.16 eV, or 32% of r²SCAN+rVV10's value. RPBE, without dispersion, has the opposite sign to r²SCAN+rVV10.", "zero_point_term_to_add_eV": {"r²SCAN+rVV10": -0.01}}], "rate_constants": {"about": "log₁₀ of rates in s⁻¹ over one saddle at one site, by harmonic transition-state theory. Each takes its method's energies, and r²SCAN+rVV10's quantum vibrations of the atoms that the zero-point terms cover, with those under 50 cm⁻¹ raised to that. The spread is that of the methods with dispersion. It isn't the whole error, since tunnelling, other paths, anharmonic motion and the other atoms' entropy are left out. None is given where a barrier is too low for the theory, or from a molecule that the method binds by under 3kT. They haven't been checked against measurements, and aren't rates of growth or etching.", "tables": [{"of": "From the gas over saddle 1. It's for a free site and an ideal gas at 1 Torr, and holds while adsorbed molecules mostly desorb again. None is given where they would mostly fill the site.", "rates": [{"celsius": 150, "log10_per_second": {"r²SCAN+rVV10": 1.0, "HSE06-D3(BJ)": 0.9, "rev-vdW-DF2": -1.0, "RPBE": -9.7, "ωB97M-V": 1.1}, "spread_in_decades": 2.1}, {"celsius": 250, "log10_per_second": {"r²SCAN+rVV10": 1.0, "HSE06-D3(BJ)": 0.8, "rev-vdW-DF2": -0.7, "RPBE": -7.7, "ωB97M-V": 1.0}, "spread_in_decades": 1.7}, {"celsius": 350, "log10_per_second": {"r²SCAN+rVV10": 0.9, "HSE06-D3(BJ)": 0.8, "rev-vdW-DF2": -0.4, "RPBE": -6.3, "ωB97M-V": 1.0}, "spread_in_decades": 1.4}]}, {"of": "From the adsorbed complex over saddle 1. The molecule can desorb instead, so this doesn't rank gases by how readily they react.", "rates": [{"celsius": 150, "log10_per_second": {"r²SCAN+rVV10": 6.7, "HSE06-D3(BJ)": 5.7, "rev-vdW-DF2": 6.5, "RPBE": null, "ωB97M-V": 6.6}, "spread_in_decades": 1.0}, {"celsius": 250, "log10_per_second": {"r²SCAN+rVV10": 7.8, "HSE06-D3(BJ)": 6.9, "rev-vdW-DF2": 7.6, "RPBE": null, "ωB97M-V": 7.6}, "spread_in_decades": 0.9}, {"celsius": 350, "log10_per_second": {"r²SCAN+rVV10": 8.4, "HSE06-D3(BJ)": 7.7, "rev-vdW-DF2": 8.3, "RPBE": null, "ωB97M-V": 8.3}, "spread_in_decades": 0.7}]}, {"of": "Backwards from the path's end over saddle 1. The molecule can desorb instead, so this doesn't rank gases by how readily they react.", "rates": [{"celsius": 150, "log10_per_second": {"r²SCAN+rVV10": 2.5, "HSE06-D3(BJ)": 1.8, "rev-vdW-DF2": 3.0, "RPBE": null, "ωB97M-V": 2.9}, "spread_in_decades": 1.2}, {"celsius": 250, "log10_per_second": {"r²SCAN+rVV10": 4.3, "HSE06-D3(BJ)": 3.8, "rev-vdW-DF2": 4.7, "RPBE": null, "ωB97M-V": 4.6}, "spread_in_decades": 0.9}, {"celsius": 350, "log10_per_second": {"r²SCAN+rVV10": 5.5, "HSE06-D3(BJ)": 5.1, "rev-vdW-DF2": 5.9, "RPBE": null, "ωB97M-V": 5.8}, "spread_in_decades": 0.8}]}]}, "notes": ["Where two minima follow each other on the path, the saddle between them wasn't located. They can differ in conformation or in bonding."], "states": {"about": "All of these are r²SCAN+rVV10's, unless a key names another method. An atom's number is its place in the cell, and a bonded neighbour is any atom within about 1.3 times the sum of the covalent radii, which at a saddle can be a mere contact. Energies count from the surface before the step, with any arriving gas far away. An imaginary wavenumber is from DFT's curvature along a direction that the optimiser's model gave, so its size is a lower limit. Stiff vibrations are the harmonic ones above 1300 cm⁻¹, of the atoms around the reacting bonds alone. A slab's gap and edges are those of the whole thin slab at its k-points, surface states and underside included, so they aren't the material's own. Where a molecule has no bound empty level, its LUMO is a state of its box. The dipole is the whole cell's, and is positive where its positive end is on top.", "in_order": [{"state": "the surface before the step", "is": "a minimum", "lengths_Å": {"F112–Zr17": 1.88}, "bonded_neighbours_Å": {"Zr17": "F112 1.88, F49 1.99, F70 2.06, F61 2.09, F73 2.10, F77 2.11", "F112": "Zr17 1.88"}, "bader_charges_e": {"Zr17": 2.89, "F112": -0.66}, "gap_eV": {"r²SCAN+rVV10": 5.53, "HSE06-D3(BJ)": 7.03}, "band_edges_from_the_vacuum_eV": {"r²SCAN+rVV10": {"highest_filled": -10.1, "lowest_empty": -4.57}, "HSE06-D3(BJ)": {"highest_filled": -11.23, "lowest_empty": -4.21}}, "dipole_e_Å": 0.5}, {"state": "the arriving gas", "is": "a molecule of BBr₃", "lengths_Å": {"B136–Br137": 1.9}, "bonded_neighbours_Å": {"B136": "Br139 1.90, Br137 1.90, Br138 1.90", "Br137": "B136 1.90"}, "bader_charges_e": {"B136": 1.73, "Br137": -0.58}, "homo_lumo_gap_eV": {"r²SCAN+rVV10": 4.63, "HSE06-D3(BJ)": 5.41}}, {"state": "the adsorbed complex", "is": "a minimum off the path, the lowest that was found with the gas whole, which may lie at another site", "energy_eV": -0.56, "lengths_Å": {"B136–Br137": 1.91, "Br137–Zr4": 4.05, "Br139–F119": 3.2}, "bonded_neighbours_Å": {"Zr4": "F31 2.05, F37 2.06, F36 2.06, F42 2.06, F30 2.10, F111 2.12, F59 2.18", "F119": "Zr27 1.88", "B136": "Br139 1.89, Br138 1.90, Br137 1.91", "Br137": "B136 1.91", "Br139": "B136 1.89"}, "bader_charges_e": {"Zr4": 2.94, "F119": -0.66, "B136": 1.74, "Br137": -0.56, "Br139": -0.55, "sum over the atoms from the gas": 0.06}, "gap_eV": {"r²SCAN+rVV10": 3.16, "HSE06-D3(BJ)": 4.09}, "dipole_e_Å": 0.59}, {"state": "the path's start", "is": "a minimum", "energy_eV": -0.43, "lengths_Å": {"Br137–Zr17": 4.31, "B136–F112": 3.26, "B136–Br137": 1.89, "F112–Zr17": 1.89}}, {"state": "saddle 1", "is": "a saddle", "energy_eV": -0.11, "lengths_Å": {"Br137–Zr17": 3.04, "B136–F112": 1.99, "B136–Br137": 1.98, "F112–Zr17": 1.98}, "angles_deg": {"B136–Br137–Zr17": 78, "F112–Zr17–Br137": 66, "Br137–B136–F112": 92, "Zr17–F112–B136": 110}, "imaginary_wavenumber_per_cm": 230, "bonded_neighbours_Å": {"Zr17": "F112 1.98, F49 1.99, F70 2.06, F77 2.08, F73 2.11, F61 2.11, Br137 3.04", "F112": "Zr17 1.98", "B136": "Br139 1.90, Br138 1.92, Br137 1.98", "Br137": "B136 1.98, Zr17 3.04"}, "bader_charges_e": {"Zr17": 2.88, "F112": -0.71, "B136": 1.72, "Br137": -0.53}, "gap_eV": {"r²SCAN+rVV10": 3.25, "HSE06-D3(BJ)": 4.19}, "dipole_e_Å": 0.67}, {"state": "intermediate 1", "is": "a minimum", "energy_eV": -0.39, "lengths_Å": {"Br137–Zr17": 2.75, "B136–F112": 1.46, "B136–Br137": 2.15, "F112–Zr17": 2.21}}, {"state": "intermediate 2", "is": "a minimum", "energy_eV": -0.4, "lengths_Å": {"Br137–Zr17": 2.72, "B136–F112": 1.45, "B136–Br137": 2.2, "F112–Zr17": 2.22}}, {"state": "saddle 2", "is": "a saddle", "energy_eV": -0.35, "lengths_Å": {"Br137–Zr17": 2.61, "B136–F112": 1.38, "B136–Br137": 2.6, "F112–Zr17": 2.38}, "angles_deg": {"B136–Br137–Zr17": 77, "F112–Zr17–Br137": 70, "Br137–B136–F112": 86, "Zr17–F112–B136": 116}, "imaginary_wavenumber_per_cm": 86, "bonded_neighbours_Å": {"Zr17": "F49 2.00, F70 2.07, F77 2.08, F73 2.08, F61 2.10, F112 2.38, Br137 2.61", "F112": "B136 1.38, Zr17 2.38", "B136": "F112 1.38, Br138 1.90, Br139 1.92", "Br137": "Zr17 2.61"}, "bader_charges_e": {"Zr17": 2.81, "F112": -0.87, "B136": 1.93, "Br137": -0.52}, "gap_eV": {"r²SCAN+rVV10": 3.36, "HSE06-D3(BJ)": 4.3}, "dipole_e_Å": 0.65}, {"state": "the path's end", "is": "a minimum", "energy_eV": -0.93, "lengths_Å": {"Br137–Zr17": 2.49, "B136–F112": 1.32, "B136–Br137": 4.8, "F112–Zr17": 4.78}, "bonded_neighbours_Å": {"Zr17": "F49 1.99, F70 2.06, F61 2.09, F73 2.09, F77 2.10, Br137 2.49", "F112": "B136 1.32", "B136": "F112 1.32, Br138 1.89, Br139 1.89", "Br137": "Zr17 2.49"}, "bader_charges_e": {"Zr17": 2.76, "F112": -0.86, "B136": 2.02, "Br137": -0.55}, "gap_eV": {"r²SCAN+rVV10": 3.69, "HSE06-D3(BJ)": 4.64}, "dipole_e_Å": 0.71}, {"state": "the surface after the step", "is": "a minimum", "lengths_Å": {"Br137–Zr17": 2.48}, "bonded_neighbours_Å": {"Zr17": "F49 1.99, F70 2.06, F61 2.09, F73 2.09, F77 2.11, Br137 2.48", "Br137": "Zr17 2.48"}, "bader_charges_e": {"Zr17": 2.76, "Br137": -0.54}, "gap_eV": {"r²SCAN+rVV10": 3.92, "HSE06-D3(BJ)": 4.86}, "band_edges_from_the_vacuum_eV": {"r²SCAN+rVV10": {"highest_filled": -8.46, "lowest_empty": -4.54}, "HSE06-D3(BJ)": {"highest_filled": -9.02, "lowest_empty": -4.16}}, "dipole_e_Å": 0.53}, {"state": "the leaving gas", "is": "a molecule of BBr₂F", "lengths_Å": {"B136–F112": 1.31}, "stiff_vibrations_per_cm": [1314], "bonded_neighbours_Å": {"F112": "B136 1.31", "B136": "F112 1.31, Br138 1.90, Br139 1.90"}, "bader_charges_e": {"F112": -0.84, "B136": 2.03}, "homo_lumo_gap_eV": {"r²SCAN+rVV10": 5.66, "HSE06-D3(BJ)": 6.46}}]}, "structures": {"about": "Positions in Å of the reacting groups and the atoms that hold them, with the vacuum along +z. The minima and saddles are r²SCAN+rVV10's. The slab is periodic in its plane, so two bonded atoms may be printed a cell apart.", "the path's start": "Zr17 1.15 2.72 14.75; F49 -0.47 1.57 14.71; F61 -0.09 4.37 14.47; F70 2.51 1.19 14.48; F73 2.74 4.04 14.41; F77 0.91 2.79 12.65; F112 1.34 2.86 16.62; B136 3.02 0.42 17.99; Br137 1.57 -0.64 17.40; Br138 4.59 0.56 16.89; Br139 2.97 1.34 19.64", "saddle 1": "Zr17 1.13 2.68 14.79; F49 -0.56 1.63 14.68; F61 -0.12 4.34 14.41; F70 2.51 1.19 14.43; F73 2.72 3.99 14.35; F77 0.90 2.74 12.73; F112 1.18 3.58 16.55; B136 2.03 2.41 17.91; Br137 1.15 0.79 17.17; Br138 3.88 2.63 17.41; Br139 1.35 3.15 19.51", "saddle 2": "Zr17 1.12 2.70 14.82; F49 -0.56 1.63 14.69; F61 -0.14 4.32 14.37; F70 2.43 1.17 14.35; F73 2.73 3.97 14.43; F77 0.90 2.69 12.75; F112 1.14 4.40 16.49; B136 0.62 4.03 17.72; Br137 1.49 1.64 17.18; Br138 1.60 4.56 19.26; Br139 -1.28 3.79 17.73", "the path's end": "Zr17 1.14 2.71 14.75; F49 -0.49 1.57 14.66; F61 -0.08 4.37 14.42; F70 2.46 1.15 14.51; F73 2.74 4.01 14.38; F77 0.91 2.78 12.66; F112 0.95 7.44 15.37; B136 0.73 7.73 16.64; Br137 1.25 3.00 17.21; Br138 1.86 8.99 17.49; Br139 -0.73 6.89 17.50"}, "run_times": ["search for a molecule's low forms with the learned potential OrbMol-v2, 2 runs (4 atoms): 11 to 13 s each on 8 vCPUs (AMD EPYC).", "search for the step's paths with the learned potential PET-MAD and D3(BJ) (139 atoms): 8,051 s on 16 vCPUs (AMD EPYC).", "r²SCAN+rVV10 relaxation, with the learned potential PET-MAD choosing the steps, 11 runs (135 to 139 atoms): 45 to 421 s each on 16 vCPUs (AMD EPYC, Intel Xeon, Intel Xeon 6975P-C).", "r²SCAN+rVV10 single point, with a search for lower electronic states, 17 runs (135 to 139 atoms): 111 to 415 s each on 16 vCPUs (AMD EPYC, AMD EPYC 9755, Intel Xeon, Intel Xeon 6975P-C).", "r²SCAN+rVV10 relaxation of a molecule in the DFT code, with the learned potential PET-MAD choosing the steps, 3 runs (4 atoms): 14 to 41 s each on 8 vCPUs (AMD EPYC, AMD EPYC 9755).", "r²SCAN+rVV10 single point of a molecule in the DFT code, with a search for lower electronic states, 5 runs (4 atoms): 17 to 60 s each on 8 vCPUs (AMD EPYC, AMD EPYC 9755).", "r²SCAN+rVV10 search for saddles and their ends in the DFT code, with the learned potential PET-MAD choosing the steps (139 atoms): 2,197 s on 16 vCPUs (AMD EPYC).", "rev-vdW-DF2 single point of a molecule in the DFT code, with a search for lower electronic states, 4 runs (4 atoms): 21 to 47 s each on 8 vCPUs (AMD EPYC, Intel Xeon).", "RPBE single point of a molecule in the DFT code, with a search for lower electronic states, 4 runs (4 atoms): 10 to 20 s each on 8 vCPUs (AMD EPYC).", "HSE06-D3(BJ) single point of a molecule in the DFT code, with a search for lower electronic states, 3 runs (4 atoms): 32 to 46 s each on 8 vCPUs (AMD EPYC, Intel Xeon).", "ωB97M-V single point of a molecule in the DFT code, with a search for lower electronic states, 3 runs (4 atoms): 78 to 163 s each on 8 vCPUs (AMD EPYC, Intel Xeon).", "rev-vdW-DF2 single point, with a search for lower electronic states, 3 runs (135 atoms): 48 to 144 s each on 16 vCPUs (AMD EPYC, Intel Xeon).", "RPBE single point, with a search for lower electronic states, 3 runs (135 atoms): 36 to 66 s each on 16 vCPUs (AMD EPYC).", "HSE06-D3(BJ) single point, with a search for lower electronic states (135 atoms): 883 s on 16 vCPUs (Intel Xeon).", "ωB97M-V single point, with a search for lower electronic states (135 atoms): 2,100 s on 16 vCPUs (AMD EPYC).", "rev-vdW-DF2 single points on 5 structures in the DFT code, with a search for lower electronic states (139 atoms): 487 s on 16 vCPUs (Intel Xeon 6975P-C).", "RPBE single points on 5 structures in the DFT code, with a search for lower electronic states (139 atoms): 460 s on 16 vCPUs (AMD EPYC 9755).", "HSE06-D3(BJ) single points on 5 structures in the DFT code, with a search for lower electronic states (139 atoms): 112 s on one H100.", "ωB97M-V single points on 5 structures in the DFT code, with a search for lower electronic states (139 atoms): 304 s on one H100.", "r²SCAN+rVV10 force constants by finite differences in the DFT code, 6 runs (135 to 139 atoms): 604 to 1,665 s each on 16 vCPUs (AMD EPYC, AMD EPYC 9755, Intel Xeon).", "r²SCAN+rVV10 force constants by finite differences in the DFT code, 2 runs (4 atoms): 119 to 142 s each on 8 vCPUs (AMD EPYC, Intel Xeon).", "search for bound states with the learned potential PET-MAD and D3(BJ) (139 atoms): 430 s on 16 vCPUs (Intel Xeon).", "HSE06-D3(BJ) single point, with a search for lower electronic states (135 atoms): 21 s on one H200.", "ωB97M-V single point, with a search for lower electronic states, 2 runs (135 atoms): 58 to 62 s each on one H100.", "search for low forms with the learned potential PET-MAD and D3(BJ) (135 atoms): 1,763 s on 16 vCPUs (AMD EPYC).", "HSE06-D3(BJ) single point, with a search for lower electronic states (135 atoms): 20 s on one H100.", "r²SCAN+rVV10 relaxation of a molecule in the DFT code, with the learned potential OrbMol-v2 choosing the steps, 2 runs (4 atoms): 14 to 15 s each on 16 vCPUs (AMD EPYC).", "HSE06-D3(BJ) single point of a molecule in the DFT code, with a search for lower electronic states (4 atoms): 11 s on one H200.", "ωB97M-V single point of a molecule in the DFT code, with a search for lower electronic states (4 atoms): 12 s on one H200."]}